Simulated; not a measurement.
{"series": "Interstitial H at the dislocations of Ge", "what_changes": "the dislocation", "about": "These values are gathered from the members' own records, and the series may have further members that aren't given here. A pair of members is compared in the methods that have both. The methods disagree on it if two put it in opposite orders, each by more than any stated margin, and it's otherwise too close to tell if one is within that margin. Signs are counted likewise. A percentage is null where the mean size is within the margin. Agreement between methods doesn't show that they're right.", "quantities": [{"quantity": "the binding energy at the best place found, with the Fermi level at mid-gap unless a note says otherwise, in eV (positive for attraction)", "methods_and_checks": ["Plane-wave PAW DFT, on periodic arrays of dislocations 1 to 4 nm apart. r²SCAN relaxed the structures, and the other methods are single points. This kind of calculation missed its small check against measurements. In Si, r²SCAN binds neutral O 44% and neutral B 90% more strongly than measured, and neutral Au 53% more weakly, though measurements average over sites. A weaker check of sites, mostly against images of nitride alloys, passed with 9 of 10: in eight cases in GaN, AlN and diamond (four from one experiment) r²SCAN puts the solute on the observed side of the core, as its size alone would, and in GaN it picks the dislocation that gathers more Al, but not the one that gathers more Mg. Binding energies in other hosts, and the charge levels, are unchecked."], "members": [{"member": "30° Shockley partial", "note": "Its charge is −1 at the core and +1 in the perfect crystal. Its record lists doubts.", "r²SCAN": 0.66, "HSE06": 0.7, "dielectric-dependent r²SCAN hybrid": 0.68}, {"member": "90° Shockley partial (double period)", "note": "Its charge is −1 at the core and +1 in the perfect crystal. Its record lists doubts.", "r²SCAN": 0.53, "HSE06": 0.59, "dielectric-dependent r²SCAN hybrid": 0.54}, {"member": "90° Shockley partial (single period)", "note": "Its charge is −1 at the core and +1 in the perfect crystal. Its record lists doubts.", "r²SCAN": 0.96, "HSE06": 1.0, "dielectric-dependent r²SCAN hybrid": 0.97}, {"member": "Lomer edge dislocation", "note": "Its charge is 0 at the core and +1 in the perfect crystal. Its Fermi level is 12% of the way up the gap. In r²SCAN the clean cell would itself take up charge at that Fermi level, so the neutral line isn't the true reference there. Its record lists other doubts.", "r²SCAN": 0.71, "HSE06": 0.55, "dielectric-dependent r²SCAN hybrid": 0.65}, {"member": "perfect screw dislocation (glide set)", "note": "Its charge is 0 at the core and +1 in the perfect crystal. Its Fermi level is 48% of the way up the gap. In r²SCAN the clean cell would itself take up charge at that Fermi level, so the neutral line isn't the true reference there. Its record lists other doubts.", "r²SCAN": 0.86, "HSE06": 0.84, "dielectric-dependent r²SCAN hybrid": 0.88}], "agreement": {"margin": 0.03, "all methods": {"on_each_member's_sign": {"agree": 5, "disagree": 0}, "on_each_pair's_order": {"agree": 8, "disagree": 2}}, "HSE06 against r²SCAN": {"on_each_member's_sign": {"agree": 5, "disagree": 0}, "on_each_pair's_order": {"agree": 8, "disagree": 2}, "mean_difference": -0.008, "mean_absolute_difference_as_percent_of_the_mean_size": 8.6, "mean_absolute_difference_in_changes_between_members_as_percent_of_their_mean_size": 47.2}, "dielectric-dependent r²SCAN hybrid against r²SCAN": {"on_each_member's_sign": {"agree": 5, "disagree": 0}, "on_each_pair's_order": {"agree": 9, "disagree": 0, "too_close_to_tell": 1}, "mean_difference": 0.0, "mean_absolute_difference_as_percent_of_the_mean_size": 3.2, "mean_absolute_difference_in_changes_between_members_as_percent_of_their_mean_size": 16.0}}}]}